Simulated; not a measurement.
{"step": "IrF6* + Al* → IrF5* + AlF*", "covered_by": "Al*, 4 in the cell, or 3.9 a nm²", "face": "IrAl(110)", "about": "Part of a network of reactions for the thermal atomic layer deposition of IrAl on itself. The slab was cut from the crystal at rev-vdW-DF2's lattice (a = 3.006 Å), and is 6.5 Å thick, with its lowest 50% of atoms held and Al and Ir outermost. In rev-vdW-DF2 it had the lowest surface energy, by only 1 to 3%, of 8 endings of 5 low-index faces that aren't polar, each in its smallest cell, at chemical potentials midway between those of the film's equilibria with its two neighbouring solids. In rev-vdW-DF2's tests of this slab with Cl, CO and an adatom, a finer k-mesh than the energies' moved an energy of adsorption by up to 0.04 eV (2.2%), a wider cell (where the site was the same) by 0.02 eV (1.0%), and more held layers by 0.08 eV (4.1%), where the percentages are of those energies' mean size.", "method": "Plane-wave PAW DFT in our DFT code. rev-vdW-DF2 made the structures and vibrations, from starts that learned potentials proposed, and r²SCAN+rVV10, optB88-vdW and RPBE are single points on those structures. optB88-vdW is close kin to rev-vdW-DF2, so their agreement shows little. RPBE has no dispersion, so it binds large fragments too weakly, to the slab and to each other. A star marks what is adsorbed. Energies are electronic, with no zero-point energy unless they say so. PET-MAD ran with D3 dispersion. The slab is Al32Ir32, with its lowest 32 atoms held, in a cell of 1.02 nm² by 25 Å, with a dipole correction. Its k-mesh is 2×2 shifted for structures and 3×3 for energies, which are extrapolated from a Gaussian smearing of 0.2 eV. Each energy had a search for lower electronic states. rev-vdW-DF2's also tested for a magnet, and the other methods have spin only where it found one. In a bond or a structure the slab's atoms are marked (s) and the layer's (l), and z is from the slab's highest atom under the layer alone. Atoms count as bonded within 1.22 times the sum of their covalent radii plus 0.1 Å, and hollows of different stacking aren't told apart. Wavenumbers are with the slab held still, so by the reduced mass the stretch of a bond to one of its atoms is too low, by up to about half where that atom is much the lighter. The layer is held still too, so the stretch of a heavy atom's bond to one of its light atoms can be several times too low. The layer serves as the surface. Its atoms stay near their places in the lowest arrangement found in which all touch the slab, and none of the slab's moves by over about 1.8 Å. Each energy is taken against that layer alone. Whatever the equation names is added to the whole layer. Whether such a layer would form, or last at a process's temperature, isn't tested here. Each reactant and product is at its lowest found, in a cell of its own with the whole layer.", "the_layer_alone_in_rev-vdW-DF2": {"copies_by_their_bonds": {"Al to 2 Al and 2 Ir": 4}}, "search": "The learned potential PET-MAD began 18 scans and 40 guesses with the bonds half made, and refined the lowest. DFT tried 2 of its lowest paths, and a lower one may exist. Moves between sites are taken to be faster than the step.", "known_errors": ["Against 15 barriers of small molecules on Ru, Rh, Ir and NiAl, derived from measurements (three are those of functionals that match molecular beams, one of them RPBE), the mean absolute error was 0.41 eV (46% of the mean size) in rev-vdW-DF2, 0.50 (55%) in r²SCAN+rVV10, 0.35 (39%) in optB88-vdW and 0.16 (18%) in RPBE. On average rev-vdW-DF2 put the 7 from the gas 0.56 eV (77%) too low, the 5 splittings on the surface 0.29 eV (31%) too low and the 3 recombinations 0.28 eV (22%) too high. In rev-vdW-DF2, 29 differences between them of over 0.2 eV (0.87 on average) were 58% off, and 86% had the right sign. So rev-vdW-DF2 missed our pass mark (0.2 eV and 25%, with differences under 50% off and 85% right in sign). RPBE met it. Trends between faces are barely tested. No measured case had a halogen, a precursor or a large ligand, or was on Mo or a silicide.", "In all 26 whole reactions that were checked against tabulated enthalpies (of metal halides, carbonyls and RuO₄), all four methods put the way from the gaseous precursor to the film too far uphill, by a mean 1.6 to 1.9 eV a molecule (47% to 57% of the mean size). Their spread doesn't show this error, and how it's shared among the steps is unknown.", "That check is of clean faces. Among spectators only two values were checked, water's binding among O on Ru and CO's barrier to burning among O on Rh (with 0.44 of a layer, against the measured 0.5), and the mean absolute error was 0.18 eV (20% of the mean size) in rev-vdW-DF2, 0.33 (37%) in r²SCAN+rVV10, 0.18 (21%) in optB88-vdW and 0.27 (30%) in RPBE. These are too few for a pass.", "A lower arrangement may exist. A fragment that is no step's reactant has seldom had such a start.", "Of 161 random states and tops on covered faces, a search twice as long from another seed found one lower by over 0.1 eV for 29 (18%), by 1.12 eV at most, and only a higher one for 25. It found one for 1 of the 2 that had none.", "In 14 random cases with no spin in the narrower cells, VASP's r²SCAN+rVV10 gave the saddles' heights over their two ends within 0.008 eV of this program's on average (1.0% of their mean size), and 0.04 eV at worst."], "outcome": "The top is a saddle that was converged on DFT's forces, with a negative curvature along its mode. DFT relaxations from its two sides gave the structures before and after it. Those could stop at 0.05 eV/Å, so either may be a shelf and no true minimum. The saddle's mode hardly changes the reacting Ir–F or F–Al distance, so it's mainly another motion, such as a turn, a slide or an approach to the slab.", "top_above_the_reactants_eV": {"covered": {"rev-vdW-DF2": 0.35, "r²SCAN+rVV10": 0.43, "optB88-vdW": 0.32, "RPBE": 0.36, "range": "0.11 eV, 30% of their mean size (0.11 eV without RPBE)"}}, "rates": {"about": "By transition-state theory, at kT/h over the highest in free energy of the top and the two sides, with no tunnelling, diffusion or count of equivalent paths. Where two fragments meet, a constant is per site, and is to be multiplied by both coverages. The adsorbate's atoms vibrate harmonically on a rigid slab, with imaginary modes and those under 50 cm⁻¹ raised to that, which understates the entropy of what is loosely bound. They leave out the layer's own vibrations and the entropy of its arrangements. The products apart have no energy here, so no rise to them is counted.", "°C": [200, 300, 400], "forward": {"rev-vdW-DF2_zero_point_change_to_the_top_eV": -0.02, "rev-vdW-DF2_prefactor_over_the_top_at_300_°C_per_s": "4.5e+12", "log10_rate_constant_per_s": {"rev-vdW-DF2": [9.1, 9.8, 10.2], "r²SCAN+rVV10": [8.2, 9.0, 9.6], "optB88-vdW": [9.4, 10.0, 10.4], "RPBE": [9.0, 9.6, 10.1], "range": [1.2, 1.0, 0.8], "range_without_RPBE": [1.2, 1.0, 0.8]}}}, "in_rev-vdW-DF2": {"apart": {"IrF6*": "Ir to 2 Al; F to 1 Al (×4)", "Al*": "Al to 4 Al and 2 Ir"}, "along_the_path": {"before": {"eV_against_the_top_on_the_structures_mesh": -0.02, "parting_Ir1–F3_Å": 2.15, "forming_F3–Al8_Å": 4.7, "bonded": "Ir to 2 Al; F to 1 Al (×4); Al to 4 Al and 2 Ir"}, "top": {"eV_against_the_top_on_the_structures_mesh": 0.0, "parting_Ir1–F3_Å": 2.16, "forming_F3–Al8_Å": 4.69, "bonded": "Ir to 2 Al; F to 1 Al (×4); Al to 4 Al and 2 Ir"}, "after": {"eV_against_the_top_on_the_structures_mesh": -12.17, "parting_Ir1–F3_Å": 3.92, "forming_F3–Al8_Å": 1.93, "bonded": "Ir to 4 Al and 2 Ir; F to 1 Al (×5); F to 2 Al; Al to 3 Al and 2 Ir"}}, "at_the_top": {"bonds_to_the_slab_Å": {"Ir1–Al(l)": [2.62, 2.95], "F3–Al(s)": [1.79], "F5–Al(l)": [1.81], "F6–Al(l)": [1.74], "F7–Al(l)": [1.81], "Al8–Al(s)": [2.63, 2.73], "Al8–Ir(s)": [2.65, 3.05], "Al8–Al(l)": [2.68, 2.75]}, "own_bonds_Å": {"Ir1–F2": 1.9, "Ir1–F3": 2.16, "Ir1–F4": 1.91, "Ir1–F5": 2.16, "Ir1–F6": 2.28, "Ir1–F7": 2.12}, "bader_charge_e": -2.48, "bader_charges_e": {"Ir1": 1.34, "F2": -0.54, "F3": -0.83, "F4": -0.54, "F5": -0.82, "F6": -0.79, "F7": -0.75, "Al8": 0.45}, "work_function_eV": {"the_layer_alone": 4.16, "with_it": 5.91}, "wavenumbers_cm-1": "161i 49 63 85 105 113 152 170 171 182 206 209 225 236 250 271 296 353 403 466 474 509 604 610", "structure_Å": "Ir1 0.00 0.00 3.54; F2 -0.16 -1.58 4.58; F3 -1.18 -1.30 2.29; F4 0.86 1.12 4.82; F5 0.15 1.88 2.49; F6 2.13 -0.78 3.37; F7 -1.87 0.98 3.45; Al8 1.38 -5.20 1.84; Al(l) 1.89 -0.21 1.74; Al(l) 1.90 -7.90 1.92; Al(s) -1.36 -1.34 0.51; Al(s) 2.11 -3.69 -0.19; Al(s) 0.25 -6.41 -0.34; Ir(s) -0.49 -3.87 -0.17; Ir(s) 2.83 -6.20 -0.15; Al(l) -1.30 -5.27 1.73"}}, "notes": ["The equation's Al* is a further atom on the whole layer, which is often bound more weakly than the layer's own, and its coverage isn't the layer's. Handing the same piece to the layer's own atoms is another step, the plain splitting.", "Past the top further bonds part, to give AlF2* + Ir* + 4 F*, so the path doesn't end at the equation's products."], "doubts": ["Some of these results are doubtful; see the notes after them."], "notes_on_the_results": {"doubts": ["In rev-vdW-DF2 2 of 4 starts of IrF6* didn't stay as they were. The lowest of those became IrF2* + 4 F*, 9.29 eV below the given state, which may be short-lived.", "On PET-MAD 33 of 112 starts of IrF6* broke up, so it may split as it lands. Its state is only the lowest that stayed whole."]}, "run_times": ["a search for a fragment's layers with the learned potential PET-MAD (84 atoms): 885 s on 16 vCPUs (AMD EPYC).", "anneals by molecular dynamics, and relaxations with a learned potential, and not DFT (68 atoms): 103 s on one shared H100.", "relaxations with a learned potential, and not DFT (68 atoms): 1 s on one shared H100.", "rev-vdW-DF2 relaxation of a slab in our DFT code, 5 runs (68 atoms): 38 to 52 s each on 16 vCPUs (AMD EPYC).", "rev-vdW-DF2 single point on a slab in our DFT code, with a search for lower electronic states, 4 runs (68 to 76 atoms): 30 to 290 s each on 16 vCPUs (AMD EPYC, Intel Xeon).", "a search for a fragment's poses with the learned potential PET-MAD (75 atoms): 834 s on 16 vCPUs (AMD EPYC).", "a search for a step's saddles with the learned potential PET-MAD (76 atoms): 1,335 s on 16 vCPUs (Intel Xeon).", "rev-vdW-DF2 search for a saddle and its ends in our DFT code, with the learned potential PET-MAD choosing the steps (76 atoms): 10,139 s on 16 vCPUs (Intel Xeon).", "r²SCAN+rVV10 single point on a slab in our DFT code, with a search for lower electronic states, 2 runs (68 to 76 atoms): 123 to 124 s each on 16 vCPUs (AMD EPYC).", "optB88-vdW single point on a slab in our DFT code, with a search for lower electronic states, 2 runs (68 to 76 atoms): 47 to 75 s each on 16 vCPUs (AMD EPYC, Intel Xeon).", "RPBE single point on a slab in our DFT code, with a search for lower electronic states, 2 runs (68 to 76 atoms): 22 to 44 s each on 16 vCPUs (AMD EPYC, Intel Xeon).", "rev-vdW-DF2 force constants of an adsorbate by finite differences in our DFT code, 2 runs (76 atoms): 222 to 402 s each on 16 vCPUs (AMD EPYC, Intel Xeon)."]}